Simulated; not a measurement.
{"property": "capture of carriers at a defect's level", "host": "wurtzite AlN", "formula": "AlN", "space_group": "P6_3mc", "defect": "Pd on a site of Al", "symbol": "Pd_Al", "level": "(0/-1)", "series": ["Capture at the levels of Pd_Al in wurtzite AlN", "Capture at the (0/-1) level of Pd_Al in wurtzite AlN, alone and with a neighbouring defect", "Capture at the (0/-1) level of defects on a site of Al in wurtzite AlN", "Capture at the (0/-1) level of Pd on a cation's site, in several hosts"], "method": "Every value is calculated by DFT, and not measured, in our plane-wave PAW DFT code. Each is under its method's name: the screened hybrid HSE06; DD-r²SCAN, which is r²SCAN with a share of 1/ε∞ = 0.236 of unscreened exact exchange; the middle-range hybrid HISS; or plain r²SCAN, whose gap is too narrow. The cell has 160 sites, on r²SCAN's lattice, with one mean-value k-point and smooth cutoffs centred on 480 eV (HSE06 and HISS) and 510 eV (DD-r²SCAN and r²SCAN). Each charge's start came from a search of many sites, shapes and spins in r²SCAN and HSE06. HSE06 relaxed those starts. To find two states that a downhill path joins, one charge's structure is then given the other charge and relaxed. Each method relaxed both states at those spins, and followed each along the line through the minima, with closed shells kept unpolarised. Lower electronic states were searched for at both minima's structures, and not at the other points. The points take a looser SCF tolerance than the default, which moved a test's energy by under 0.2 meV. Where the carrier leaves its orbital on the defect, the difference of the two curves is extended as a straight line. Levels have Kumagai and Oba's correction (Phys. Rev. B 89, 195205), and count from that method's own band edges. The ions beyond the cell are added, as a second vibration that a point charge displaces, to the relaxation energies, Huang–Rhys factors, light, barriers and cross-sections. Cross-sections follow Alkauskas, Yan and Van de Walle (Phys. Rev. B 90, 075202), on each method's anharmonic curves. All take HSE06's electron–phonon coupling with the bands within 26 meV of the edge, uncorrected for the cell's charge, and a point charge's Sommerfeld factor at HSE06's harmonic mean mass. That analysis is by our own code. There is no spin–orbit coupling, dispersion term, vibrational entropy or narrowing of the gap by vibrations.", "lab_check": {"result": "This kind missed most of the marks that were set before it was compared with measurements. Only its levels passed. The figures are HSE06's, mostly for Si, Ge and GaN, and no gate oxide or silicon nitride was checked.", "levels": "Passed in HSE06 and DD-r²SCAN, and missed in the other two. 55 of 57 were found, and missed by 0.13 eV on average (10% of the gap), and by up to 0.67. DD-r²SCAN's missed by 0.13, HISS's by 0.18 and r²SCAN's by 0.28. Differences within a host missed by 0.14 eV, which is 90% of their mean size, though those over 0.2 eV had the right sign in 93% of pairs. The only three in oxides (Ga₂O₃ and ZnO) were all about 0.4 eV too shallow (34 to 71% of their depth). HSE06's gaps of GaN and AlN are 8% too narrow, and the other hybrids' 5 to 16% too wide. Oxides' gaps may be further off.", "relaxation_energies": "Missed. 20 were too large by 0.17 eV on average (53% of the measured mean), as an offset and not a factor, and the other hybrids' were larger still. In GaN about 0.07 eV of that comes from how the measured ones are defined. Changes within a host were good to 28%, and those over 0.1 eV had the right sign in 96% of pairs. Ten phonon energies were 37% too low, largely as they leave out the ions beyond the cell.", "light": "Missed. All 16 energies were too low, by 0.45 eV on average (17%; DD-r²SCAN's missed by 12% and HISS's by 11%) and by up to 1.3 in ZnO, though changes over 0.2 eV within a host all had the right sign. Ten widths in GaN were within 11% on average, but their order was unreliable.", "cross_sections": "Missed badly. 30 of 44 got a value. The 16 that release under three times their relaxation energy were off by a median factor of 10, and by up to 10⁵. The other 14 were off by a median factor of about 6,000, and by up to 10¹⁰ or more, nearly all too low, as were all 7 at attractive centres.", "barriers": "Missed. The cross-sections' own had a value for only 11, which missed by 0.02 eV on average, or as much as their size. Of the 16 classical barriers on the curves, 8 were under 0.1 eV, and the rest were 0.12 to 2.3 eV. So a high barrier or a small cross-section here doesn't show that the real capture is slow."}, "known_error": "A random sample, of 69 levels of 25 defects, was repeated in HSE06 in a cell about twice as large, at one k-point. In gaps over 2 eV the levels moved by 0.3% of the gap on average, the relaxation energies by 1.5% of their mean and the barriers by 5% of theirs. In narrower gaps those were 1.3%, 7% and 27%, the last mostly in a few cases. Cross-sections typically moved under twofold, but at worst by over 10⁵ (in Ge). By the later, fuller set of those repeats, about one in nine distances between the minima, and one in seven Huang–Rhys factors, moved by 10% or more. Searching 26 crossings in all coordinates changed their barriers by about 20% of their mean, and lowered 5 by over 0.1 eV. In a small cell, VASP's HSE06 repeated 172 sums of the two relaxation energies to 0.3% of their mean in the wider gaps, and to 0.5% in the narrower. In one more it ended in another electronic state, and was 55% higher. A barrier that rests on an extended curve is rough. Searching 47 defects again, with three times the random moves, found a state that was over 0.1 eV lower at 5 of their 154 stable charges (3%), all in oxides.", "definitions": "Q is the mass-weighted distance along the straight line from the higher charge's minimum (x = 0) to the lower's (x = 1). A charge's relaxation energy is its energy at the other's structure above its own minimum. Its phonon energy is from the cell's curvature along Q about that minimum, and its Huang–Rhys factor counts the phonons in its relaxation. A barrier on the curves is the least classical energy at which the two states meet, with the carrier at its band's edge. Tunnelling or a crossing off the line can make a real activation energy far lower, and a repulsive centre's field adds to it. Marcus's is (released − λ)²/4λ, for the mean relaxation energy λ, where the two are within twofold. A capture is inverted if it releases more than the final charge's relaxation energy. Light's energies are vertical ones, between the level and that band's edge. They're given where they lie in the gap and both charges keep the carrier on the defect, and don't show that it glows. A width is at half height, for a Gaussian. It takes one vibration along the line for all those in the cell, and so is narrower than they would give wherever soft and stiff ones both take part. A cross-section is for direct capture by many phonons alone, into one final structure, and is the coefficient over √(3kT/m), with the density-of-states mass. It leaves out capture through excited or hydrogen-like states, other vibrations, Auger capture and light, so a real one can be far larger. The carrier is taken to be in its band, though many oxides trap holes by themselves. A host's atom between the sites, with an empty site beside it, has sometimes just swung aside by about 1 Å, with its bonds whole. A small v is a vacancy.", "band_gap_eV": {"HSE06": 5.59, "DD-r²SCAN": 6.65, "HISS": 6.62, "r²SCAN": 4.91}, "level_above_valence_band_eV": {"HSE06": 2.5, "DD-r²SCAN": 2.96, "HISS": 2.79, "r²SCAN": 2.12}, "distance_between_the_minima_u½Å": {"HSE06": 0.95, "DD-r²SCAN": 0.94, "HISS": 0.88, "r²SCAN": 1.08}, "longest_move_of_an_atom_Å": {"HSE06": 0.13, "DD-r²SCAN": 0.13, "HISS": 0.13, "r²SCAN": 0.12}, "part_of_each_relaxation_energy_from_ions_beyond_the_cell_eV": 0.2, "states": [{"charge": 0, "net_spin_μB": 3, "structure_in_HSE06": "One Pd lies on a 4-fold site of Al, with 4 N at 2.07 to 2.10 Å.", "relaxation_energy_eV": {"HSE06": 0.56, "DD-r²SCAN": 0.58, "HISS": 0.6, "r²SCAN": 0.53}, "phonon_energy_meV": {"HSE06": 59, "DD-r²SCAN": 61, "HISS": 67, "r²SCAN": 49}, "Huang_Rhys_factor": {"HSE06": 7.9, "DD-r²SCAN": 8.0, "HISS": 7.8, "r²SCAN": 8.5}}, {"charge": -1, "net_spin_μB": 2, "structure_in_HSE06": "One Pd lies on a 4-fold site of Al, with 4 N at 2.12 to 2.17 Å.", "relaxation_energy_eV": {"HSE06": 0.58, "DD-r²SCAN": 0.61, "HISS": 0.63, "r²SCAN": 0.55}, "phonon_energy_meV": {"HSE06": 59, "DD-r²SCAN": 61, "HISS": 67, "r²SCAN": 50}, "Huang_Rhys_factor": {"HSE06": 8.2, "DD-r²SCAN": 8.4, "HISS": 8.2, "r²SCAN": 8.8}}], "electron_capture": {"reaction": "Pd_Al(0) + e⁻ → Pd_Al(-1)", "centre": "neutral", "energy_released_eV": {"HSE06": 3.1, "DD-r²SCAN": 3.69, "HISS": 3.83, "r²SCAN": 2.79}, "barrier_rests_on_an_extended_curve_in": "HSE06, DD-r²SCAN, HISS and r²SCAN", "barrier_on_the_curves_eV": {"HSE06": "over 2.5", "DD-r²SCAN": "over 2.5", "HISS": "over 2.5"}, "Marcus's_barrier_eV": {"HSE06": "over 2.5", "DD-r²SCAN": "over 2.5", "HISS": "over 2.5", "r²SCAN": 2.33}, "emitted_light_eV": {"HSE06": 2.51, "DD-r²SCAN": 3.08, "HISS": 3.2, "r²SCAN": 2.24}, "its_width_at_0_K_eV": {"HSE06": 0.51, "DD-r²SCAN": 0.52, "HISS": 0.54, "r²SCAN": 0.47}, "absorbed_light_that_frees_the_carrier_eV": {"HSE06": 3.66, "DD-r²SCAN": 4.27, "HISS": 4.43, "r²SCAN": 3.32}, "doubts_on_the_cross_section": "In HSE06 the capture releases over three times its relaxation energy, where one vibration gives far too little, and other routes usually take over.", "direct_multiphonon_cross_section_at_300_K_cm²": {"HSE06": "under 1e-24", "DD-r²SCAN": "under 1e-24", "HISS": "under 1e-24", "r²SCAN": "under 1e-24"}, "in_HSE06": {"coupling_eV_per_u½Å": 0.0024, "coupling_taken_at": "Pd_Al(-1)", "Sommerfeld_factor_at_300_K": 1.0}}, "hole_capture": {"reaction": "Pd_Al(-1) + h⁺ → Pd_Al(0)", "centre": "attractive", "energy_released_eV": {"HSE06": 2.5, "DD-r²SCAN": 2.96, "HISS": 2.79, "r²SCAN": 2.12}, "barrier_on_the_curves_eV": {"DD-r²SCAN": "over 2.5"}, "Marcus's_barrier_eV": {"HSE06": 1.62, "DD-r²SCAN": 2.35, "HISS": 1.91, "r²SCAN": 1.14}, "emitted_light_eV": {"HSE06": 1.94, "DD-r²SCAN": 2.38, "HISS": 2.18, "r²SCAN": 1.59}, "its_width_at_0_K_eV": {"HSE06": 0.48, "DD-r²SCAN": 0.49, "HISS": 0.51, "r²SCAN": 0.46}, "absorbed_light_that_frees_the_carrier_eV": {"HSE06": 3.08, "DD-r²SCAN": 3.56, "HISS": 3.42, "r²SCAN": 2.67}, "doubts_on_the_cross_section": "In HSE06 the capture releases over three times its relaxation energy, where one vibration gives far too little, and other routes usually take over. An attractive centre often captures much faster through its hydrogen-like states.", "direct_multiphonon_cross_section_at_300_K_cm²": {"HSE06": 2.2e-24, "DD-r²SCAN": "under 1e-24", "HISS": "under 1e-24", "r²SCAN": 4.3e-22}, "in_HSE06": {"coupling_eV_per_u½Å": 0.0076, "coupling_taken_at": "Pd_Al(0)", "Sommerfeld_factor_at_300_K": 16.0, "coefficient_at_300_K_cm³_per_s": 2e-17, "cross_section_cm²": {"150 K": 1.9e-24, "450 K": 5.9e-24}, "its_activation_energy_near_300_K_eV": 0.04}}, "agreement_between_methods": {"the_level_lies": {"in the gap's lower half": "HSE06, DD-r²SCAN, HISS and r²SCAN"}, "the_lower_barrier_on_the_curves_is": {"the hole's": "HSE06, HISS and r²SCAN", "neither, within 0.05 eV or both too high": "DD-r²SCAN"}, "the_electron's_capture_is": {"inverted": "HSE06, DD-r²SCAN, HISS and r²SCAN"}, "the_hole's_capture_is": {"inverted": "HSE06, DD-r²SCAN, HISS and r²SCAN"}, "range_of_λ_among_the_hybrids_as_percent_of_its_mean": 8}, "atoms_in_HSE06": {"orbital_that_takes_the_carrier": "By Löwdin's projections at x = 0.5 and one k-point, which can make like atoms differ, it has 44% on Pd1 (mostly d), 25% on N3 (mostly p), 9% on N1 (mostly p) and 5% on N2 (mostly p), and 1% on the half of the atoms that is furthest from the defect.", "bonds_and_near_distances_that_change_most_Å_from_0_to_-1": ["N1–N3 3.41 → 3.60", "N2–N3 3.41 → 3.56", "N3–N4 3.38 → 3.50", "N3–Pd1 2.076 → 2.170", "N3–Al3 1.865 → 1.811", "N1–Pd1 2.074 → 2.127", "N2–Pd1 2.075 → 2.125", "Al2–N3 1.865 → 1.817", "Al4–N1 1.866 → 1.818"], "columns": "atom | place at x = 0, in Å from the defect's middle | move to x = 1, in Å | moments at x = 0 and 1, in μB | Bader charges likewise", "nearest_atoms": ["Pd1 | 0.00 0.00 0.00 | 0.01 0.03 -0.01 | 1.41 1.14 | 0.78 0.59", "N1 | 1.71 -0.99 -0.65 | 0.03 -0.06 0.00 | 0.29 0.15 | -2.07 -2.20", "N2 | -1.71 -0.99 -0.65 | -0.01 -0.03 0.00 | 0.29 0.18 | -2.07 -2.17", "N3 | 0.00 1.97 -0.65 | -0.01 0.13 -0.02 | 0.28 0.06 | -2.07 -2.29", "N4 | 0.00 0.00 2.10 | 0.00 0.00 0.03 | 0.26 0.17 | -2.10 -2.18", "Al1 | 0.00 1.81 -2.52 | 0.00 0.02 0.04 | 0.02 0.01 | 2.48 2.48", "Al2 | 1.57 2.72 0.01 | -0.02 0.01 -0.01 | 0.02 0.01 | 2.48 2.48", "Al3 | -1.58 2.72 0.01 | 0.01 0.02 -0.01 | 0.02 0.01 | 2.48 2.48", "Al4 | 1.57 -2.73 0.01 | 0.00 0.00 0.00 | 0.02 0.01 | 2.48 2.48"]}, "curves_in_HSE06": {"columns": "x | Q in u½Å | the cell's energy in eV above its own minimum, of Pd_Al(0) | of Pd_Al(-1). Brackets mark a point that the curve leaves out, as one charge's electrons are changing their state there or before it, and a dash one that wasn't obtained.", "points": ["-2.56 | -2.42 | 2.607 | –", "-1.90 | -1.80 | 1.407 | –", "-1.26 | -1.19 | 0.607 | –", "-0.62 | -0.59 | 0.144 | (0.933)", "0.00 | 0.00 | 0.000 | 0.383", "0.25 | 0.24 | 0.023 | 0.215", "0.50 | 0.47 | 0.091 | 0.095", "0.75 | 0.71 | 0.204 | 0.024", "1.00 | 0.95 | 0.360 | 0.000", "1.61 | 1.52 | 0.912 | 0.137", "2.28 | 2.15 | 1.783 | 0.593", "2.97 | 2.81 | 2.961 | 1.391", "3.72 | 3.52 | 4.493 | 2.588"]}, "host_crystal": {"primitive_cell_Å": ["3.1071 0.0000 0.0000", "-1.5536 2.6908 0.0000", "0.0000 0.0000 4.9789"], "supercell_matrix": [[-4, 0, 0], [1, -2, 2], [2, 5, 0]], "nearest_image_Å": 12.4, "means_over_directions_in_r²SCAN": {"optical_permittivity": 4.24, "static_permittivity": 8.23, "mean_longitudinal_optical_phonon_meV": 113}, "masses_of_one_band_and_valley_in_HSE06": {"electron": {"density_of_states": 0.3, "harmonic_mean": 0.3}, "hole": {"density_of_states": 1.6, "harmonic_mean": 0.64}}}, "run_times": ["HSE06 relaxation and search for lower electronic states in our DFT code, 3 runs (160 atoms): 20 to 45 s each on one H100.", "HSE06 in our DFT code: both charges' relaxations, the points of both curves, and the searches for lower electronic states (160 atoms): 170 s on one H100.", "HSE06 relaxation of the perfect supercell, and band edges in the primitive cell, in our DFT code (160 atoms): 16 s on one H200.", "HSE06 electron–phonon couplings with the band edges in our DFT code (160 atoms): 116 s on one H100.", "DD-r²SCAN in our DFT code: both charges' relaxations, the points of both curves, and the searches for lower electronic states (160 atoms): 236 s on one H100.", "DD-r²SCAN relaxation of the perfect supercell, and band edges in the primitive cell, in our DFT code (160 atoms): 17 s on one H200.", "HISS in our DFT code: both charges' relaxations, the points of both curves, and the searches for lower electronic states (160 atoms): 234 s on one H100.", "HISS relaxation of the perfect supercell, and band edges in the primitive cell, in our DFT code (160 atoms): 34 s on one H200.", "r²SCAN in our DFT code: both charges' relaxations, the points of both curves, and the searches for lower electronic states (160 atoms): 707 s on 32 vCPUs (Intel Xeon 6975P-C).", "r²SCAN relaxation of the perfect supercell, and band edges in the primitive cell, in our DFT code (160 atoms): 12 s on one H200."]}